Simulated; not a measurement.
{"formula": "Y2Hf3Zn2", "space_group": "R3m", "property": "Bader charges", "method": {"name": "r²SCAN, with Bader's analysis of the density", "program": "our DFT code", "known_error": "In our tests on over 100 crystals, our DFT code's and VASP's mean charges of an element differed by 0.01 e in the median, and by about 0.3 e at most, in perchlorates, where our DFT code's match a calculation with all the electrons."}, "notes": ["Sites are numbered by element in the order of the structure's list, and are given only where an element's atoms differ by 0.05 e or more.", "A Bader charge is not an oxidation state: in a salt it's usually smaller, and in an alloy it also counts how the atoms share the space.", "Our own script averages the atoms' charges, and gives any maximum of the density on a bond between two like atoms of a non-metal or metalloid to those atoms.", "Electrons between the atoms, as in an electride, count as an atom's unless the density has a maximum there.", "The values leave out spin–orbit coupling."], "structure": {"cell": {"a": 4.958, "c": 22.068}, "sites": [["Y", "3a", 0, 0, 0], ["Y", "3a", 0, 0, 0.4347], ["Hf", "3a", 0, 0, 0.1762], ["Hf", "3a", 0, 0, 0.5779], ["Hf", "3a", 0, 0, 0.8462], ["Zn", "3a", 0, 0, 0.2993], ["Zn", "3a", 0, 0, 0.712]], "relaxed_in": "r²SCAN", "starting_structure": "a calculated one from the Open Quantum Materials Database"}, "values": {"mean_charges_e": {"Y": 1.43, "Hf": -0.08, "Zn": -1.31}, "charges_of_unlike_sites_e": {"Hf1": -0.46, "Hf2": 0.71, "Hf3": -0.48, "Zn1": -1.24, "Zn2": -1.38}, "mean_basin_volumes_Å3": {"Y": 17.3, "Hf": 24.2, "Zn": 24.8}}, "ground_state": {"method": "r²SCAN", "program": "our DFT code", "energy_above_hull_meV_per_atom": 91, "magnetic_order": "none"}, "run_times": {"this_property": ["Our DFT code, r²SCAN single point with Bader charges (7 atoms, 675 k-points): 43 s on 4 vCPUs (Intel Xeon)."]}}